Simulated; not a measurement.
{"formula": "Ba5Sb4", "space_group": "Cmce", "property": "lattice thermal conductivity", "of": {"temperature_K": 300}, "method": {"name": "the phonons' Boltzmann equation with three-phonon, four-phonon and isotope scattering, and wave-like tunnelling between branches, on forces from r²SCAN+rVV10", "program": "The DFT code, phono3py 4.13 and FourPhonon 1.3, with our own scripts for the force constants", "known_error": "In our test of r²SCAN near 300 K on 44 crystals that are bonded in three dimensions, it lay typically 13% above single crystals' measured values and 50% above polycrystals', and one in ten was off by a factor of 2."}, "notes": ["The conductivity is a mean over directions, for the perfect lattice as it is at 0 K, whether or not that survives to this temperature.", "The force constants were fitted to the forces in 78 randomly displaced supercells, with Born charges found by perturbation theory with r²SCAN.", "The strongest bonds set the cubic forces' share, which says little of a loosely held atom.", "The carriers' medians are weighted by the heat that each mode carries, and that of the free path needn't be the product of the other two. These medians follow whichever modes still carry the heat, so more scattering can raise them.", "Branches are counted from the lowest at each wavevector.", "The phonons' mesh has 490 wavevectors, and a listed mode's share of the heat is that of all its equivalent wavevectors together. The modes nearest Γ also stand for the longer waves that the mesh misses, so their shares, and those of the lowest frequencies, depend on the mesh.", "Tunnelling between branches is in the conductivity, and is left out of the shares of the heat and of the medians.", "The grains' walls are taken to scatter every phonon. The values by axis within one grain have the bulk crystal's tunnelling.", "An element's sites are numbered in the order in which the structure lists them.", "Wavevectors q are in the reciprocal axes of the conventional cell.", "The values leave out spin–orbit coupling."], "caution": "Some of these results are doubtful; see the notes after them.", "structure": {"cell": {"a": 17.788, "b": 9.055, "c": 9.102}, "sites": [["Ba", "4a", 0, 0, 0], ["Ba", "16g", 0.1462, 0.1697, 0.3342], ["Sb", "8d", 0.1987, 0, 0], ["Sb", "8f", 0, 0.1129, 0.6127]], "relaxed_in": "r²SCAN+rVV10", "starting_structure": "a measured one from the Crystallography Open Database"}, "values": {"conductivity_W_per_m_K": 0.96, "conductivity_by_axis_W_per_m_K": {"a": 0.93, "b": 0.9, "c": 1.0}, "isotopically_pure_conductivity_W_per_m_K": 0.96, "conductivity_in_100_nm_grains_W_per_m_K": 0.76, "conductivity_by_axis_within_one_100_nm_grain_W_per_m_K": {"a": 0.71, "b": 0.74, "c": 0.82}, "frequency_below_which_heat_is_carried_in_100_nm_grains_cm-1": {"50%": 34, "90%": 84}, "percent_of_heat_by_the_lowest_three_branches_in_100_nm_grains": 56, "lattice_thermal_diffusivity_mm2_per_s": 0.96, "isochoric_heat_capacity_MJ_per_m3_K": 1.0, "heat_carriers": {"median_free_path_nm": 16, "median_speed_km_per_s": 1.6, "median_lifetime_ps": 9.5, "percent_of_heat_capacity_that_carries_half_the_heat": 1.2}, "frequency_below_which_heat_is_carried_cm-1": {"50%": 26, "90%": 79}, "percent_of_heat_by_frequency_cm-1": {"0 to 10": 6, "10 to 20": 26, "20 to 30": 23, "30 to 40": 13, "40 to 50": 7, "50 to 60": 6, "60 to 70": 6, "70 to 80": 3, "80 to 90": 4, "90 to 100": 2, "over 100": 4}, "percent_of_heat_by_branch": {"1": 18, "2": 25, "3": 23, "4": 4, "5": 2, "6": 1, "7 to 54": 27}, "modes_that_carry_the_most_heat": [{"branch": 3, "at": "q = (1/5, 0, 0)", "equivalent_wavevectors": 2, "frequency_cm-1": 12, "speed_km_per_s": 3.3, "lifetime_ps": 84, "percent_of_heat": 3.2}, {"branch": 3, "at": "q = (0, 1/7, 0)", "equivalent_wavevectors": 2, "frequency_cm-1": 18, "speed_km_per_s": 3.3, "lifetime_ps": 36, "percent_of_heat": 2.4}, {"branch": 3, "at": "q = (1/5, 0, 1/7)", "equivalent_wavevectors": 4, "frequency_cm-1": 21, "speed_km_per_s": 3.2, "lifetime_ps": 26, "percent_of_heat": 2.3}, {"branch": 2, "at": "q = (1/5, 0, 1/7)", "equivalent_wavevectors": 4, "frequency_cm-1": 13, "speed_km_per_s": 2.0, "lifetime_ps": 61, "percent_of_heat": 2.2}, {"branch": 3, "at": "q = (0, 0, 1/7)", "equivalent_wavevectors": 2, "frequency_cm-1": 18, "speed_km_per_s": 3.3, "lifetime_ps": 33, "percent_of_heat": 2.1}, {"branch": 2, "at": "q = (1/5, 1/7, 0)", "equivalent_wavevectors": 4, "frequency_cm-1": 13, "speed_km_per_s": 2.3, "lifetime_ps": 40, "percent_of_heat": 1.9}, {"branch": 3, "at": "q = (1/5, 1/7, 1/7)", "equivalent_wavevectors": 8, "frequency_cm-1": 25, "speed_km_per_s": 2.7, "lifetime_ps": 15, "percent_of_heat": 1.9}, {"branch": 2, "at": "q = (1/5, 0, 0)", "equivalent_wavevectors": 2, "frequency_cm-1": 7, "speed_km_per_s": 1.9, "lifetime_ps": 130, "percent_of_heat": 1.7}], "heat_capacity_weighted_anharmonic_linewidth_percent_of_frequency": 2.0, "cubic_forces_at_classical_thermal_displacements_percent_of_harmonic": 22, "four_phonon_percent_of_heat_carrying_phonons_scattering": 6, "tunnelling_percent_of_conductivity": 15}, "ground_state": {"method": "r²SCAN+rVV10", "program": "dft", "energy_above_hull_meV_per_atom": 0, "magnetic_order": "none"}, "notes_on_the_results": {"notes": ["The conductivity would be 6% higher without four-phonon scattering, and unchanged in the relaxation-time approximation.", "Our own correction for the longest sound waves, which phono3py's mesh samples poorly, gives 10% of the conductivity.", "Tunnelling isn't calculated again for the mean values without four-phonon scattering, with one isotope of each element and in grains, but is held at 0.14 W/(m K).", "By the fitted force constants, the lowest optical mode at Γ is 35 cm⁻¹, moving the atoms mostly along b, with 56% of its kinetic energy on Ba (45% on Ba2 and 11% on Ba1) and 44% on Sb (27% on Sb1 and 17% on Sb2); and the lowest mode of the waves that double the cell, at the zone-boundary point q = (1, 0, 0), is 6 cm⁻¹, with 63% of its kinetic energy on Ba (55% on Ba2) and 37% on Sb (21% on Sb2 and 16% on Sb1). Under 40 cm⁻¹ the fit can be off by tens of cm⁻¹, and can hide a weak instability.", "In its harmonic spectrum, by frozen waves, a mode at Γ or on the zone's boundary is too soft, beside the calculation's noise, to be sure of its frequency or that it's real.", "The remaining notes are on the crystal's structure and ground state.", "In r²SCAN+rVV10, a gap as narrow as this crystal's is often half the real one, or less."]}, "run_times": {"this_property": ["Drawing of randomly displaced supercells: 1 s on 4 vCPUs (Intel Xeon).", "r²SCAN+rVV10 single point, 82 runs: from 35 s (54 atoms, 9 k-points) to 4.1 min (90 atoms, 18 k-points) on 16 vCPUs, summing to 2.0 h.", "r²SCAN DFPT permittivity and Born charges with their ground state (18 atoms, 36 k-points, further k-points of its own for the field's response): 14 min on 4 vCPUs (Intel Xeon).", "phono3py and FourPhonon, phonon Boltzmann transport with three-phonon scattering and randomly sampled four-phonon processes, after a fit of force constants to given forces (18 atoms, 490 three-phonon q-points): 9.5 min on 16 vCPUs (AMD EPYC).", "Together these used 36 vCPU-hours."]}}